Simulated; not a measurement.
{"formula": "Al7BN8", "space_group": "Cm", "property": "orbital make-up of the electronic states", "method": {"name": "r²SCAN, with Löwdin's projections of the states", "program": "our DFT code", "known_error": "In our tests on 61 crystals, our DFT code and VASP agreed within 0.05 eV on a centre and 1 point on a share nine times in ten, but another choice of orbitals often changes a share by 10 to 60% of itself, and typically moves a centre by 0.1 eV, or by 0.3 for an early metal's d and 0.7 for a metal's p."}, "notes": ["Our DFT code projects the states on free atoms' orbitals, made orthogonal by Löwdin's method, and our own script averages over energy, so counts and shares are approximate.", "A shell's centre is the mean energy of the middle 80% of its filled states, over all its element's atoms, and its marks are the means around their 10% and 90% points. Its count includes its share of the bonds, so a formally empty shell has one too.", "What a shell has below the lowest energy that is counted, as in the 2s bands of N, O and F, is left out, so its count can be short.", "Energies are from the valence-band top, and states are counted down to −12 eV. A shell may have gaps between its marks, so its centre is a mean and needn't be a level. Weight in a distant band can pull a mark far out, and the centre too.", "The shares of the highest filled and the lowest empty state are means over any states that are degenerate with them. Those within 0.3 eV can differ, since a flatter band nearby can outweigh that state.", "The remaining notes are on the crystal's structure and ground state.", "The gap in r²SCAN is typically 20 to 30% too narrow, by our tests."], "caution": "Some of these results are doubtful; see the notes after them.", "structure": {"cell": {"a": 9.765, "b": 6.091, "c": 7.182, "beta": 132.7}, "sites": [["Al", "2a", 0, 0, 0], ["Al", "2a", 0.0951, 0, 0.6771], ["Al", "2a", 0.5158, 0, 0.004], ["Al", "4b", 0.2637, 0.2519, 0.5113], ["Al", "4b", 0.3422, 0.2446, 0.1726], ["B", "2a", 0.5887, 0, 0.6741], ["N", "2a", 0.3235, 0, 0.0039], ["N", "2a", 0.4203, 0, 0.6709], ["N", "2a", 0.7938, 0, 0.9766], ["N", "2a", 0.9055, 0, 0.6749], ["N", "4b", 0.0727, 0.2707, 0.5221], ["N", "4b", 0.1504, 0.2458, 0.1743]], "relaxed_in": "r²SCAN", "starting_structure": "an ordered model of a disordered alloy, made by putting other elements into a structure from the Materials Project or the Crystallography Open Database and relaxing it with the learned potential PET-OMat"}, "values": {"filled_shells": {"Al 3p": {"electrons_per_atom": 0.8, "centre_eV": -3.15, "lower_mark_eV": -5.6, "upper_mark_eV": -1.0}, "B 2p": {"electrons_per_atom": 1.3, "centre_eV": -3.78, "lower_mark_eV": -5.6, "upper_mark_eV": -1.8}, "N 2p": {"electrons_per_atom": 4.5, "centre_eV": -2.51, "lower_mark_eV": -5.4, "upper_mark_eV": -0.7}}, "shares_within_0.3_eV_of_the_valence_band_top_percent": {"N 2p": 94, "Al 3p": 3, "the rest": 3}, "shares_within_0.3_eV_of_the_conduction_band_bottom_percent": {"Al 3p": 35, "N 2p": 6, "B 2p": 4, "the rest": 55}, "shares_of_the_highest_filled_state_percent": {"N 2p": 95, "Al 3p": 2, "the rest": 3}, "shares_of_the_lowest_empty_state_percent": {"Al 3p": 30, "N 2p": 3, "B 2p": 3, "the rest": 64}}, "ground_state": {"method": "r²SCAN", "program": "our DFT code", "energy_above_hull_meV_per_atom": 136, "magnetic_order": "none"}, "notes_on_the_results": {"notes": ["The rest of the states lies in shells that aren't named, such as most elements' outer s, or in no orbital, as between the atoms. At the conduction-band bottom it is so large that the named shells are a poor description."]}, "run_times": {"this_property": ["Our DFT code, r²SCAN single point with density of states (16 atoms, 6×6×6 k-mesh, 12×12×12 k-mesh for the density of states): 33 s on 16 vCPUs (AMD EPYC)."]}}